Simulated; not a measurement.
{"material": "amorphous Al₅₈Hf₃₇Ti₅ oxide", "family": "amorphous high-κ oxides", "design": {"base": "Al", "second": "Hf", "second_percent": 37, "third": "Ti", "third_percent": 5, "fourth": null, "fourth_percent": 0, "nitrogen": 0}, "nominal_atomic_percent": {"Al": 21.4, "Hf": 13.65, "O": 63.1, "Ti": 1.85}, "method": "One cell of this glass, which learned potentials quenched from the melt and DFT then relaxed. One cell's values scatter about the glass's. Springs kept the hot anions from pairing. So fast a quench leaves more disorder than a real glass has, and the composition may really crystallise or unmix. VASP then calculated the cells in r²SCAN+rVV10 at one k-point, without spin. A cell counts as relaxed if no force is over 0.15 eV/Å. A learned potential proposes how the ions follow a strain or a field, and directions in which it slides are pinned. That can leave one cell's modulus a fifth too high. The moduli are Voigt's averages, an upper bound. Neighbours are counted within 1.32 times the cation's usual distance to its three nearest anions, and their means are over the cations. The mean bond length averages each kind of bond's median. The formation energy is from the elements' crystals and molecules, whose runs had their own cutoff and k-meshes, with no correction. The electrons' responses are plain r²SCAN's. The spectrum is of independent electrons on a finer mesh, with the empty bands raised by HSE06's shift. Tauc's line is fitted where α is 30,000 to 200,000 per cm, and no gap is given where it ends well below the cells' lowest transitions. The index is at 633 nm, from ε∞ in a finite field, with that spectrum's dispersion.", "check_against_measurements": {"summary": "Against measurements on dense films and bulk glasses of oxides and oxynitrides, this method's mean error, and its root-mean-square error in a change, were: density 1% low and 5% (45 cases); Young's modulus 18% low and 21% (29 cases); index 1% high and 3% (34 cases); dielectric constant κ 3% low and 37% (76 cases); Tauc gap 13% low and 23% (31 cases, and 1 with no value). Over amorphous materials of all sorts, they were 1% high and 2% for 50 bond lengths, and 1% high and 13% for 53 coordination numbers. No formation energy or thermal conductivity was compared.", "properties": {"density": {"bar": "met", "least_change_taken_as_resolved": "12%"}, "Young's modulus": {"bar": "missed, with an error in a change of 21% (23% among films), against a bar of 11% and 64% for predicting no change", "least_change_taken_as_resolved": "26%"}, "refractive index": {"bar": "missed, with an error in a change of 4.1% among films, against a bar of 3.5% and 19% for predicting no change", "least_change_taken_as_resolved": "7%"}, "dielectric constant κ": {"bar": "missed, with an error in a change of 37% (45% among films), against a bar of 15% and 90% for predicting no change", "least_change_taken_as_resolved": "57%"}, "Tauc gap": {"bar": "missed, with an error in a change of 23%, against a bar of 9% and 39% for predicting no change", "least_change_taken_as_resolved": "26%"}, "mean bond length": {"bar": "missed, with an error in a change of 2.7% among films, against a bar of 2% and 22% for predicting no change", "least_change_taken_as_resolved": "4%"}, "mean coordination number": {"bar": "missed, with an error in a change of 13% (15% among films), against a bar of 10% and 69% for predicting no change", "least_change_taken_as_resolved": "17%"}}}, "atoms_in_the_cell": {"Al": 22, "Hf": 14, "O": 65, "Ti": 2}, "density_g_per_cm3": 5.753, "youngs_modulus_gpa": 146.958, "mean_coordination": 5.158, "mean_bond_length_angstrom": 1.936, "formation_energy_ev_per_atom": -3.413, "static_dielectric_constant": 11.454, "refractive_index": 1.867, "bulk_modulus_gpa": 115.978, "shear_modulus_gpa": 57.013, "electronic_dielectric_constant": 3.403, "hse06_gap_between_levels_at_gamma_ev": 4.559, "failures": [], "structure_from_the_learned_potential": {"cubic_cell_side_angstrom": 10.703, "positions_angstrom": {"Al": [[3.015, 9.061, 3.293], [3.312, 4.03, 9.963], [0.034, 0.933, 8.705], [1.164, 4.468, 0.707], [7.544, 10.477, 8.142], [6.876, 1.914, 6.007], [0.433, 7.454, 1.969], [6.619, 7.94, 7.038], [1.598, 8.859, 7.31], [5.038, 6.592, 2.829], [4.447, 3.288, 1.67], [6.187, 5.531, 0.784], [3.919, 8.011, 0.505], [5.09, 10.662, 1.696], [6.672, 8.54, 10.365], [6.939, 4.625, 7.067], [3.731, 6.749, 8.322], [1.441, 10.14, 0.89], [8.03, 5.953, 9.557], [5.988, 4.119, 4.185], [2.78, 1.351, 3.395], [8.193, 9.889, 2.221]], "Hf": [[1.023, 1.732, 5.998], [3.965, 10.622, 6.347], [10.569, 1.81, 2.729], [7.958, 6.998, 3.97], [4.232, 7.533, 5.57], [9.388, 10.006, 5.619], [2.587, 4.316, 4.288], [9.366, 4.228, 4.954], [7.334, 2.07, 2.452], [9.765, 7.09, 7.49], [0.659, 6.867, 4.693], [9.868, 9.108, 10.03], [5.893, 2.368, 9.87], [4.274, 3.413, 7.312]], "O": [[2.79, 3.8, 1.031], [2.739, 7.529, 7.09], [6.537, 6.789, 10.228], [7.944, 3.344, 6.345], [7.747, 6.076, 7.713], [0.565, 4.884, 4.2], [0.727, 10.676, 10.078], [8.094, 9.093, 0.625], [10.522, 3.333, 1.133], [9.087, 0.692, 2.015], [6.457, 7.31, 5.239], [7.812, 0.438, 6.433], [0.097, 8.95, 1.12], [1.465, 4.233, 9.674], [3.634, 5.0, 8.491], [8.507, 9.166, 3.832], [4.571, 5.224, 3.806], [0.36, 8.415, 8.503], [4.427, 8.021, 3.49], [5.192, 6.842, 7.343], [3.942, 2.526, 9.154], [5.167, 1.635, 6.591], [1.232, 2.172, 7.992], [1.456, 8.111, 3.291], [9.406, 6.281, 5.495], [3.76, 2.831, 3.257], [2.699, 3.504, 6.056], [3.047, 9.174, 5.131], [5.536, 4.329, 5.986], [9.449, 4.731, 9.209], [5.026, 1.635, 1.036], [8.39, 8.559, 6.72], [10.495, 3.302, 6.327], [6.434, 0.823, 8.922], [9.826, 2.387, 9.251], [2.588, 6.266, 4.906], [0.241, 8.423, 6.018], [8.984, 2.965, 3.371], [5.295, 9.23, 0.603], [6.753, 6.597, 2.374], [2.571, 10.286, 7.619], [1.014, 6.087, 1.164], [5.346, 9.208, 6.415], [5.044, 4.184, 0.137], [6.115, 3.793, 2.335], [7.559, 5.001, 4.328], [0.394, 5.605, 7.401], [9.111, 10.582, 8.952], [7.637, 2.36, 0.397], [2.709, 0.965, 5.137], [9.888, 6.962, 3.108], [3.874, 10.672, 2.977], [6.827, 8.917, 8.646], [3.41, 7.716, 9.655], [6.509, 2.316, 4.32], [10.358, 0.758, 4.529], [1.528, 0.729, 2.099], [2.777, 9.074, 1.352], [7.826, 4.873, 0.277], [4.498, 6.479, 1.203], [10.683, 0.228, 6.98], [1.365, 2.581, 3.877], [6.224, 3.725, 8.399], [9.112, 7.334, 9.471], [6.68, 0.108, 2.443]], "Ti": [[0.247, 3.94, 8.235], [9.096, 3.422, 10.569]]}}, "structure_relaxed_by_dft": {"cubic_cell_side_angstrom": 10.687, "positions_angstrom": {"Al": [[3.004, 9.05, 3.297], [3.297, 4.01, 9.942], [0.031, 0.924, 8.686], [1.163, 4.448, 0.716], [7.54, 10.441, 8.103], [6.867, 1.914, 6.003], [0.439, 7.438, 1.984], [6.61, 7.906, 7.044], [1.595, 8.858, 7.314], [5.038, 6.587, 2.831], [4.445, 3.274, 1.661], [6.174, 5.507, 0.793], [3.905, 7.992, 0.511], [5.087, 10.638, 1.698], [6.66, 8.52, 10.359], [6.904, 4.645, 7.05], [3.707, 6.735, 8.314], [1.444, 10.123, 0.886], [8.001, 5.944, 9.535], [5.974, 4.11, 4.169], [2.784, 1.35, 3.39], [8.187, 9.877, 2.22]], "Hf": [[1.023, 1.738, 5.977], [3.963, 10.601, 6.341], [10.561, 1.813, 2.715], [7.949, 6.998, 3.97], [4.23, 7.524, 5.567], [9.393, 9.994, 5.608], [2.584, 4.312, 4.266], [9.337, 4.232, 4.945], [7.333, 2.072, 2.446], [9.744, 7.09, 7.485], [0.666, 6.847, 4.715], [9.846, 9.094, 10.024], [5.885, 2.355, 9.844], [4.253, 3.406, 7.292]], "O": [[2.783, 3.764, 1.028], [2.729, 7.525, 7.078], [6.517, 6.772, 10.217], [7.918, 3.358, 6.337], [7.713, 6.103, 7.688], [0.554, 4.873, 4.214], [0.716, 10.672, 10.073], [8.08, 9.076, 0.63], [10.499, 3.322, 1.119], [9.08, 0.693, 2.01], [6.438, 7.295, 5.236], [7.812, 0.446, 6.41], [0.106, 8.931, 1.126], [1.451, 4.223, 9.663], [3.613, 4.988, 8.475], [8.509, 9.152, 3.824], [4.563, 5.21, 3.789], [0.358, 8.403, 8.5], [4.415, 8.008, 3.492], [5.175, 6.814, 7.342], [3.935, 2.513, 9.128], [5.157, 1.642, 6.57], [1.235, 2.173, 7.974], [1.45, 8.098, 3.309], [9.378, 6.28, 5.491], [3.775, 2.823, 3.255], [2.682, 3.49, 6.035], [3.046, 9.164, 5.13], [5.51, 4.331, 5.966], [9.403, 4.722, 9.153], [5.027, 1.623, 1.027], [8.37, 8.563, 6.714], [10.46, 3.291, 6.317], [6.442, 0.827, 8.873], [9.815, 2.394, 9.202], [2.594, 6.251, 4.904], [0.238, 8.416, 6.02], [8.981, 2.969, 3.362], [5.284, 9.208, 0.609], [6.749, 6.591, 2.368], [2.58, 10.278, 7.625], [1.04, 6.068, 1.19], [5.344, 9.193, 6.43], [5.03, 4.171, 0.127], [6.115, 3.799, 2.314], [7.54, 4.997, 4.31], [0.395, 5.602, 7.372], [9.098, 10.564, 8.93], [7.632, 2.357, 0.389], [2.699, 0.958, 5.125], [9.873, 6.941, 3.113], [3.878, 10.654, 2.983], [6.821, 8.893, 8.644], [3.384, 7.704, 9.645], [6.51, 2.317, 4.31], [10.344, 0.774, 4.521], [1.537, 0.718, 2.105], [2.77, 9.051, 1.363], [7.816, 4.864, 0.269], [4.487, 6.463, 1.207], [10.684, 0.218, 6.97], [1.373, 2.589, 3.858], [6.214, 3.732, 8.386], [9.096, 7.315, 9.467], [6.676, 0.109, 2.441]], "Ti": [[0.246, 3.925, 8.199], [9.075, 3.42, 10.53]]}}, "run_times": ["melt and quench on the learned potential PET-MAD-S 1.6 (with VASP's single points, to correct its pressure), 6 runs (100 to 103 atoms): 8,754 to 9,205 s each on 4 vCPUs (AMD EPYC).", "r²SCAN+rVV10 relaxation in VASP, 6 runs (100 to 103 atoms): 308 to 784 s each on 16 vCPUs (AMD EPYC).", "r²SCAN response to a field in VASP, 4 runs (103 atoms): 957 to 1,699 s each on 16 vCPUs (AMD EPYC, Intel Xeon).", "r²SCAN+rVV10 force constants in VASP, 4 runs (103 atoms): 577 to 1,059 s each on 16 vCPUs (AMD EPYC).", "r²SCAN+rVV10 elastic constants in VASP, 5 runs (100 to 103 atoms): 884 to 3,649 s each on 16 vCPUs (AMD EPYC, Intel Xeon).", "HSE06 levels in VASP, 4 runs (103 atoms): 166 to 227 s each on 16 vCPUs (AMD EPYC).", "r²SCAN optical spectrum in VASP, 4 runs (103 atoms): 490 to 786 s each on 16 vCPUs (AMD EPYC, Intel Xeon).", "r²SCAN+rVV10 elastic constants in VASP, with no result: 1,316 s on 16 vCPUs (AMD EPYC)."]}